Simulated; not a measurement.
{"material": "amorphous SiO₂/largely crystalline HfO₂ with an oxide layer of 75% Nb and 25% Ca", "family": "dipole layers between amorphous silica and largely crystalline hafnia", "design": {"dopant": "Ca", "codopant": "Nb", "share": 75}, "added_cations_1e14_per_cm2": {"Ca": 1.81, "Nb": 5.44}, "method": "Learned potentials made this structure. NEP89 quenched the two films, and PET-MAD relaxed them, and then, with every mass set to 25 u, melted the middle of the stack at 5000 K, held it at 3200 K for 4.5 ps, cooled it to 1400 K in 9 ps and then to 100 K, and relaxed it. r²SCAN at 500 eV (PAW, Γ point, dipole correction) then relaxed it for up to 12 steps, towards 0.12 eV/Å. Atoms tagged 0 stayed where the potentials put them, and those tagged 2 moved as one body. The undoped stacks' and crystalline oxides' values were calculated beforehand in the DFT code, with the same PAW files. A threshold shift is the vacuum step of a blank, which is the same stack with a layer of HfO₂, less this stack's.", "check_against_measurements": "This method missed its check: for six elements, differences between mean shifts were 0.32 V off, where 0.25 was allowed and predicting no change gives 0.44. That supports a large change's direction, and not its size. The other quantities are unchecked. No measured shift was compared for Ca. No measured shift was compared for Nb.", "limits": "There is no silicon channel, gate metal or fixed charge, and the layer was put at the interface by hand. The potentials have no explicit long-range electrostatics. PET-MAD's energies favour large dipoles more than r²SCAN's do, so it probably exaggerates differences between layers. The slab's free faces can set its gap. The melt's height is fixed by an assumed volume for each oxide, which the added thickness mostly repeats.", "note": "This is one small glass. Its step scatters from glass to glass by 0.6 to 1.2 V, depending on the layer, so only the mean of many is a prediction. A state's shares are as the DFT code divides it among the atoms, and another division would give other shares.", "zero_of_the_shifts": "The blank only adds HfO₂ to HfO₂, which should shift nothing, yet its vacuum step lies 0.26 ± 0.05 V from that of the stack with no layer, for an unknown cause. So the zero of these shifts is unsure by about that much, and those from the blank were mostly more negative than the measured ones.", "threshold_shift_of_all_cells_V": {"mean": -0.289, "standard_error": 0.073, "cells": 126, "mean_from_the_stack_with_no_layer": -0.029}, "r2SCAN": {"vacuum_step_hafnia_less_silica_eV": -0.724, "slab_gap_eV": 3.26, "highest_filled_state_shares": {"O": 0.95, "Si": 0.0, "Hf": 0.05, "Ca": 0.0, "Nb": 0.0}, "lowest_empty_state_shares": {"O": 0.31, "Si": 0.01, "Hf": 0.02, "Ca": 0.0, "Nb": 0.67}, "threshold_shift_V": 0.27, "largest_force_left_eV_per_angstrom": 0.104, "dopants": {"Ca": {"effective_coordination_number": 5.12, "oxygen_bond_angstrom": 2.425, "share_of_its_oxygens_on_Si": 0.17, "share_of_its_oxygens_on_Hf": 0.67}, "Nb": {"effective_coordination_number": 4.95, "oxygen_bond_angstrom": 1.938, "share_of_its_oxygens_on_Si": 0.22, "share_of_its_oxygens_on_Hf": 0.63}}, "Si_O_Si_bridges": 43, "oxygens_on_one_Si": 10, "O_O_bonds": 0}, "structure_from_the_learned_potentials": {"cell_angstrom": [10.5, 10.5, 30.0], "elements": "O O Si Si Si O O O Si O O Si O O Si O Si O Si Si O O O O O Si O Si O O O O Si O Si Si O O Si O O O O Si O O O O O O Si O O Si O O O O O O Si O Si O Si Si O O O Si Si O O O O O O O Hf O O Hf O Hf O Hf Hf O Hf O Hf Hf O O Hf O O O Hf O O O O O O Hf O O Hf O O Hf O O Hf O Hf O Hf O Hf Hf Hf O Hf O Hf O O O Hf O O O O O O O O O Hf O O Hf Ca Nb Nb O O O O O O Nb O Nb O Nb O O O O O O Ca O O Nb O", "tags": "1110001110011001101110100001111000000010001001111010111100111110101110002211112111212211122112112221222112211121111121111221221112121211221111121111111111111111111111111", "positions_angstrom": [[5.734, 7.335, 12.658], [8.539, 9.398, 11.035], [2.381, 7.838, 10.402], [5.177, 0.056, 7.029], [10.236, 8.836, 7.414], [8.065, 0.122, 8.728], [4.641, 2.421, 12.496], [1.032, 0.375, 10.74], [5.764, 3.268, 13.267], [1.141, 4.42, 7.808], [4.697, 5.555, 5.848], [0.693, 3.414, 11.703], [8.26, 0.864, 12.805], [2.021, 5.082, 5.443], [1.091, 3.98, 6.242], [1.188, 8.386, 11.326], [8.525, 2.446, 12.979], [6.965, 6.523, 6.991], [8.621, 9.154, 9.458], [4.834, 4.446, 9.615], [1.577, 6.678, 9.576], [5.476, 10.496, 8.592], [5.431, 5.6, 10.598], [4.266, 1.364, 6.629], [8.49, 2.088, 6.999], [3.159, 6.142, 5.974], [2.283, 10.496, 5.658], [4.827, 9.667, 9.858], [1.619, 2.816, 12.934], [1.039, 2.85, 10.189], [3.246, 9.102, 9.713], [9.384, 10.019, 6.618], [2.674, 8.983, 6.172], [4.204, 9.258, 6.749], [2.622, 1.268, 6.642], [8.585, 3.684, 6.655], [8.774, 4.814, 7.835], [2.877, 6.382, 7.561], [1.799, 1.448, 9.784], [6.706, 0.15, 6.422], [2.934, 7.616, 5.29], [1.292, 8.655, 7.003], [10.407, 9.838, 12.964], [8.154, 0.487, 7.15], [1.854, 2.555, 6.063], [8.09, 7.568, 9.143], [3.217, 4.596, 9.442], [7.172, 3.162, 12.472], [5.339, 2.979, 10.096], [9.471, 7.399, 7.222], [4.67, 1.806, 11.015], [7.084, 4.106, 6.064], [3.498, 7.174, 11.399], [8.795, 9.893, 12.531], [5.198, 0.255, 11.038], [5.91, 2.591, 14.728], [10.009, 3.853, 5.809], [5.543, 4.683, 8.212], [2.578, 10.017, 12.915], [0.703, 5.032, 11.785], [5.125, 7.066, 11.197], [5.592, 8.278, 10.204], [1.299, 9.878, 12.004], [2.164, 1.002, 8.201], [1.833, 3.335, 14.489], [2.068, 5.464, 8.624], [8.119, 5.298, 17.717], [3.235, 1.631, 10.402], [6.566, 7.406, 15.133], [8.352, 6.4, 7.854], [6.032, 5.204, 6.738], [10.206, 9.215, 8.995], [9.339, 3.317, 23.066], [1.833, 10.177, 22.447], [2.052, 1.732, 20.912], [4.57, 3.339, 19.912], [3.492, 10.172, 18.606], [8.231, 8.064, 17.177], [3.276, 8.578, 22.895], [6.842, 9.311, 20.673], [7.568, 4.475, 21.029], [5.789, 7.35, 20.606], [9.917, 8.661, 24.71], [5.766, 3.745, 21.594], [1.864, 1.582, 24.372], [3.044, 1.541, 22.709], [5.183, 9.926, 17.461], [4.964, 5.645, 21.888], [0.222, 6.146, 13.38], [4.093, 3.359, 22.861], [8.65, 1.398, 22.861], [0.504, 0.111, 20.554], [10.353, 6.493, 18.937], [6.774, 4.733, 23.606], [5.847, 0.028, 21.897], [3.405, 3.351, 14.937], [9.73, 7.011, 22.824], [7.176, 7.724, 24.637], [5.901, 6.597, 23.685], [7.044, 10.499, 18.158], [9.844, 10.152, 22.57], [1.468, 3.533, 22.572], [1.944, 8.629, 24.525], [6.761, 1.952, 22.058], [8.785, 2.818, 14.527], [0.59, 6.904, 24.285], [1.687, 6.793, 22.587], [0.714, 7.863, 16.847], [3.615, 4.951, 18.978], [2.357, 5.046, 20.708], [1.856, 5.008, 24.595], [3.331, 1.627, 19.266], [9.667, 7.2, 15.024], [7.727, 7.123, 19.677], [0.451, 2.573, 17.495], [5.304, 5.876, 19.33], [8.683, 5.221, 22.826], [4.444, 0.97, 20.818], [0.746, 3.432, 20.607], [10.092, 4.451, 16.546], [1.477, 6.964, 20.382], [2.987, 5.154, 22.886], [0.476, 3.366, 24.266], [2.596, 6.765, 18.636], [8.346, 8.52, 23.232], [9.859, 1.4, 24.553], [2.365, 8.661, 17.781], [10.158, 5.12, 21.208], [4.382, 1.607, 17.329], [7.343, 10.314, 23.229], [9.724, 6.421, 16.952], [9.88, 5.191, 24.606], [9.995, 3.659, 19.076], [5.36, 8.369, 22.448], [7.346, 6.938, 22.18], [1.305, 8.868, 19.7], [3.905, 6.744, 23.947], [4.271, 0.001, 23.133], [4.01, 8.504, 16.556], [9.948, 1.781, 21.184], [8.778, 5.298, 19.633], [5.738, 8.367, 18.622], [9.074, 2.064, 17.099], [0.651, 10.25, 24.159], [6.132, 6.394, 17.27], [7.734, 8.964, 15.401], [7.022, 6.122, 13.723], [5.557, 4.868, 13.407], [3.358, 7.816, 21.017], [4.327, 4.729, 17.063], [1.827, 9.841, 16.008], [1.475, 7.676, 13.977], [6.273, 10.026, 15.667], [7.845, 9.046, 18.972], [1.187, 2.423, 15.668], [0.529, 8.9, 15.157], [7.527, 5.082, 15.189], [8.321, 3.542, 16.255], [9.423, 9.892, 15.522], [1.062, 1.041, 18.753], [7.983, 8.884, 13.494], [1.151, 4.837, 14.461], [6.592, 3.298, 17.052], [8.661, 6.03, 12.871], [3.758, 8.501, 13.988], [9.688, 2.896, 11.99], [9.345, 9.785, 19.728], [4.836, 3.084, 16.246], [2.168, 3.354, 18.671]]}, "structure_after_r2SCAN": {"cell_angstrom": [10.5, 10.5, 30.0], "elements": "O O Si Si Si O O O Si O O Si O O Si O Si O Si Si O O O O O Si O Si O O O O Si O Si Si O O Si O O O O Si O O O O O O Si O O Si O O O O O O Si O Si O Si Si O O O Si Si O O O O O O O Hf O O Hf O Hf O Hf Hf O Hf O Hf Hf O O Hf O O O Hf O O O O O O Hf O O Hf O O Hf O O Hf O Hf O Hf O Hf Hf Hf O Hf O Hf O O O Hf O O O O O O O O O Hf O O Hf Ca Nb Nb O O O O O O Nb O Nb O Nb O O O O O O Ca O O Nb O", "tags": "1110001110011001101110100001111000000010001001111010111100111110101110002211112111212211122112112221222112211121111121111221221112121211221111121111111111111111111111111", "positions_angstrom": [[5.651, 7.348, 12.632], [8.497, 9.399, 11.039], [2.344, 7.851, 10.359], [5.177, 0.056, 7.029], [10.236, 8.836, 7.414], [8.065, 0.122, 8.728], [4.591, 2.396, 12.525], [0.985, 0.37, 10.753], [5.755, 3.25, 13.236], [1.141, 4.42, 7.808], [4.697, 5.555, 5.848], [0.6, 3.311, 11.668], [8.198, 0.765, 12.948], [2.021, 5.082, 5.443], [1.091, 3.98, 6.242], [1.153, 8.385, 11.284], [8.466, 2.365, 12.92], [6.965, 6.523, 6.991], [8.618, 9.152, 9.461], [4.826, 4.452, 9.614], [1.535, 6.681, 9.546], [5.476, 10.496, 8.592], [5.433, 5.617, 10.575], [4.266, 1.364, 6.629], [8.49, 2.088, 6.999], [3.159, 6.142, 5.974], [2.283, 10.496, 5.658], [4.809, 9.678, 9.854], [1.503, 2.716, 12.916], [1.026, 2.824, 10.152], [3.224, 9.12, 9.694], [9.384, 10.019, 6.618], [2.674, 8.983, 6.172], [4.204, 9.258, 6.749], [2.622, 1.268, 6.642], [8.585, 3.684, 6.655], [8.774, 4.814, 7.835], [2.877, 6.382, 7.561], [1.778, 1.417, 9.784], [6.706, 0.15, 6.422], [2.934, 7.616, 5.29], [1.292, 8.655, 7.003], [10.335, 9.746, 12.969], [8.154, 0.487, 7.15], [1.854, 2.555, 6.063], [8.092, 7.562, 9.146], [3.21, 4.608, 9.448], [7.098, 3.01, 12.369], [5.283, 2.982, 10.114], [9.471, 7.399, 7.222], [4.638, 1.796, 11.035], [7.084, 4.106, 6.064], [3.452, 7.148, 11.328], [8.713, 9.806, 12.57], [5.191, 0.254, 11.039], [5.959, 2.68, 14.748], [10.009, 3.853, 5.809], [5.543, 4.683, 8.212], [2.502, 9.993, 12.922], [0.572, 4.924, 11.791], [5.076, 7.074, 11.16], [5.569, 8.281, 10.178], [1.233, 9.85, 12.004], [2.164, 1.002, 8.201], [1.756, 3.229, 14.462], [2.068, 5.464, 8.624], [7.902, 5.215, 17.65], [3.207, 1.584, 10.42], [6.381, 7.427, 15.103], [8.352, 6.4, 7.854], [6.032, 5.204, 6.738], [10.206, 9.215, 8.995], [9.057, 3.208, 23.013], [1.551, 10.068, 22.394], [1.797, 1.634, 20.85], [4.3, 3.26, 19.867], [3.253, 10.104, 18.56], [8.019, 7.974, 17.115], [2.994, 8.469, 22.843], [6.598, 9.211, 20.644], [7.274, 4.372, 20.961], [5.522, 7.238, 20.564], [9.635, 8.552, 24.658], [5.491, 3.629, 21.56], [1.582, 1.474, 24.319], [2.762, 1.432, 22.656], [4.943, 9.858, 17.414], [4.693, 5.54, 21.836], [0.15, 6.027, 13.4], [3.811, 3.25, 22.809], [8.368, 1.289, 22.809], [0.244, 0.006, 20.5], [10.102, 6.378, 18.911], [6.492, 4.624, 23.554], [5.57, -0.084, 21.867], [3.346, 3.193, 14.852], [9.448, 6.902, 22.772], [6.894, 7.615, 24.584], [5.619, 6.488, 23.633], [6.862, 10.354, 18.019], [9.562, 10.043, 22.518], [1.186, 3.424, 22.52], [1.662, 8.52, 24.473], [6.481, 1.848, 22.027], [8.757, 2.938, 14.396], [0.308, 6.795, 24.233], [1.405, 6.684, 22.534], [0.491, 7.795, 16.844], [3.338, 4.862, 18.915], [2.083, 4.947, 20.657], [1.574, 4.899, 24.542], [3.096, 1.552, 19.224], [9.569, 7.078, 14.98], [7.455, 6.997, 19.603], [0.202, 2.478, 17.421], [5.018, 5.802, 19.259], [8.401, 5.112, 22.774], [4.194, 0.892, 20.777], [0.474, 3.316, 20.549], [9.88, 4.375, 16.498], [1.192, 6.846, 20.34], [2.705, 5.045, 22.834], [0.194, 3.257, 24.214], [2.331, 6.659, 18.593], [8.064, 8.412, 23.179], [9.577, 1.292, 24.501], [2.136, 8.564, 17.776], [9.87, 4.996, 21.157], [4.229, 1.522, 17.31], [7.061, 10.205, 23.177], [9.504, 6.35, 16.918], [9.598, 5.082, 24.554], [9.712, 3.526, 19.019], [5.078, 8.26, 22.396], [7.068, 6.831, 22.126], [1.06, 8.764, 19.665], [3.623, 6.635, 23.894], [3.989, -0.107, 23.081], [3.808, 8.408, 16.546], [9.689, 1.673, 21.136], [8.51, 5.158, 19.571], [5.497, 8.303, 18.6], [8.837, 1.993, 16.923], [0.369, 10.142, 24.107], [5.91, 6.312, 17.222], [7.499, 8.978, 15.411], [6.964, 6.173, 13.658], [5.572, 4.859, 13.294], [3.083, 7.709, 20.973], [4.076, 4.612, 17.013], [1.64, 9.733, 15.972], [1.361, 7.598, 13.941], [5.988, 10.014, 15.571], [7.589, 8.918, 18.945], [1.086, 2.35, 15.654], [0.352, 8.792, 15.111], [7.378, 5.143, 15.17], [8.094, 3.51, 16.144], [9.238, 9.799, 15.481], [0.761, 0.941, 18.698], [7.886, 8.757, 13.494], [1.14, 4.755, 14.475], [6.393, 3.286, 17.088], [8.585, 5.944, 12.823], [3.662, 8.532, 14.07], [9.618, 2.692, 11.866], [9.091, 9.644, 19.701], [4.705, 3.006, 16.236], [1.892, 3.256, 18.63]]}, "run_times": ["melt and quench of 2 cells with the learned potential PET-MAD, 64 runs (169 atoms): 3,051 to 6,367 s each on 4 vCPUs (AMD EPYC).", "r²SCAN relaxation, 128 runs (169 atoms): 98 to 828 s each on 16 vCPUs (AMD EPYC, Intel Xeon).", "HSE06 single point, 3 runs (169 atoms): 492 to 898 s each on 16 vCPUs (AMD EPYC, Intel Xeon)."]}